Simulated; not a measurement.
{"material": "amorphous B₀.₉Zn₀.₁O₁.₄₅ on Si", "family": "amorphous insulators on silicon, germanium and other cubic channels", "design": {"channel": "Si", "host": "B", "guest": "Zn", "share": 0.1, "nitrogen": 0}, "what": "one cell of amorphous B₀.₉Zn₀.₁O₁.₄₅", "formula": "Zn5B48O77", "method": "Quenched from the melt with the learned potential PET-MAD, which also gave the vibrations, and relaxed with its cell in r²SCAN (our DFT code). The gap with vibrations is from one snapshot, so its difference from the gap at rest is noisy. A gap is at Γ. It passes over one filled level for every 20 anions, and up to as many empty ones that are spread over fewer than ten atoms. The optical permittivity is from r²SCAN in VASP.", "check_against_measurements": {"summary": "This method failed its check, against internal photoemission from one group on 12 channels and photoemission from seven groups on silicon. Between channels, a change in the insulator's conduction edge over the channel's valence edge was 0.68 eV off (root mean square), where 0.5 was allowed and predicting no change gives 0.70. A change of insulator was 0.69 eV off for electrons, against 0.64, and 0.87 for holes, against 0.92. Without silica, both were about twice as far off as predicting no change. Against internal photoemission, the conduction edges of insulators other than silica lay 0.5 eV too low on silicon, on average, and 0.5 eV too high on germanium. Barriers for holes were 0.7 eV too high on average, and Al₂O₃'s and HfO₂'s on silicon 0.9 to 2.3 eV too high. Nine of the alloy channels weren't compared, SiGe among them. The channel's gap, which the barrier for electrons subtracts, is unchecked, as are the density, the permittivity and the bonds.", "properties": {}}, "caveats": ["By our own rule, a cell is partly crystallised if its cations' strongest Bragg peak is over half a perfect crystal's. Glassy ones have 0.15 to 0.4 of it, and some lie between.", "The hybrid's gaps of these glasses can miss those of real films by about 2 eV either way. Silica's is 9.9 eV against a measured 8.9 (Afanas'ev and Stesmans, 2000)."], "quench_ps": 14.7, "partly_crystallised": false, "density_g_cm3": 1.983, "optical_permittivity_zz": 2.092, "gap_ev": {"r2scan": 5.612, "hse06": 6.812, "dielectric_dependent_pbe0": 9.913, "dielectric_dependent_pbe0_with_vibrations": 9.609}, "cations": {"B": {"anions_around": 3.042, "median_bond_angstrom": 1.367}, "Zn": {"anions_around": 4.0, "median_bond_angstrom": 1.98}}, "largest_force_left_ev_angstrom": 0.238, "structure_from_learned_potential": {"lattice_angstrom": [[12.16, 0.0, 0.0], [0.0, 12.16, 0.0], [0.0, 0.0, 12.16]], "sites_fractional": [["B", 0.0959, 0.9801, 0.4356], ["Zn", 0.5977, 0.2099, 0.1766], ["B", 0.8107, 0.5388, 0.4413], ["O", 0.1384, 0.0738, 0.9157], ["O", 0.2606, 0.3451, 0.7257], ["B", 0.7998, 0.795, 0.9476], ["B", 0.387, 0.0745, 0.9326], ["O", 0.0808, 0.2507, 0.4541], ["B", 0.1199, 0.5412, 0.3682], ["O", 0.7696, 0.5985, 0.0954], ["O", 0.1813, 0.8837, 0.8898], ["B", 0.3443, 0.0207, 0.3888], ["O", 0.8671, 0.5575, 0.3462], ["O", 0.1696, 0.6245, 0.7002], ["B", 0.5283, 0.8643, 0.0655], ["O", 0.479, 0.3237, 0.2765], ["B", 0.2645, 0.3953, 0.9987], ["O", 0.0536, 0.7091, 0.5628], ["O", 0.8884, 0.2569, 0.0845], ["O", 0.5519, 0.1233, 0.4408], ["O", 0.8163, 0.9529, 0.5599], ["O", 0.496, 0.1042, 0.9263], ["B", 0.9314, 0.3504, 0.0457], ["B", 0.6885, 0.3704, 0.4478], ["B", 0.2937, 0.8384, 0.4573], ["O", 0.3999, 0.9865, 0.2987], ["O", 0.9172, 0.6791, 0.2003], ["B", 0.9445, 0.6148, 0.2887], ["O", 0.7521, 0.7785, 0.613], ["Zn", 0.0454, 0.1736, 0.3018], ["O", 0.3715, 0.4132, 0.973], ["O", 0.1721, 0.3878, 0.5593], ["B", 0.2095, 0.3099, 0.6361], ["O", 0.0873, 0.0164, 0.3236], ["O", 0.4525, 0.9014, 0.1435], ["O", 0.3558, 0.9716, 0.9023], ["B", 0.3658, 0.7067, 0.8905], ["O", 0.6548, 0.7863, 0.2587], ["O", 0.1159, 0.2863, 0.2291], ["O", 0.4025, 0.6415, 0.4251], ["O", 0.7389, 0.0784, 0.4434], ["O", 0.1856, 0.4371, 0.9253], ["B", 0.4634, 0.7366, 0.446], ["B", 0.1068, 0.8168, 0.5571], ["O", 0.0222, 0.342, 0.9788], ["O", 0.2615, 0.762, 0.3655], ["B", 0.7685, 0.9954, 0.99], ["B", 0.4268, 0.5091, 0.9565], ["B", 0.8463, 0.6807, 0.115], ["Zn", 0.2976, 0.809, 0.2041], ["B", 0.2948, 0.6551, 0.3902], ["B", 0.2894, 0.8837, 0.9196], ["B", 0.5911, 0.7252, 0.1883], ["O", 0.9063, 0.1243, 0.2203], ["O", 0.077, 0.4404, 0.3989], ["Zn", 0.2766, 0.7506, 0.6848], ["O", 0.4106, 0.8286, 0.4795], ["O", 0.5434, 0.6292, 0.2177], ["O", 0.3127, 0.1473, 0.9743], ["O", 0.1876, 0.912, 0.1835], ["B", 0.7484, 0.9697, 0.472], ["O", 0.9842, 0.5663, 0.6712], ["O", 0.0967, 0.8732, 0.6637], ["B", 0.4792, 0.3989, 0.1911], ["B", 0.4591, 0.0005, 0.2038], ["O", 0.5747, 0.7378, 0.4306], ["O", 0.7624, 0.6072, 0.7049], ["O", 0.7865, 0.6238, 0.5089], ["B", 0.7669, 0.6676, 0.61], ["B", 0.0715, 0.6348, 0.6421], ["O", 0.741, 0.2352, 0.2163], ["B", 0.1119, 0.3624, 0.4687], ["B", 0.0074, 0.8978, 0.7238], ["O", 0.8957, 0.4542, 0.0702], ["O", 0.4537, 0.2903, 0.4645], ["O", 0.5401, 0.5067, 0.9676], ["O", 0.0676, 0.877, 0.4632], ["O", 0.3836, 0.7262, 0.7841], ["B", 0.7909, 0.4938, 0.0642], ["O", 0.0028, 0.963, 0.1561], ["B", 0.8054, 0.6358, 0.8053], ["O", 0.5493, 0.365, 0.1074], ["B", 0.077, 0.409, 0.911], ["B", 0.1664, 0.2662, 0.1354], ["O", 0.019, 0.9614, 0.8165], ["B", 0.8367, 0.2099, 0.1735], ["B", 0.5776, 0.0327, 0.9559], ["O", 0.514, 0.0861, 0.1667], ["O", 0.5933, 0.4162, 0.4049], ["B", 0.9172, 0.0323, 0.1499], ["O", 0.7716, 0.722, 0.866], ["O", 0.4168, 0.4882, 0.1922], ["B", 0.122, 0.1697, 0.5282], ["B", 0.1146, 0.974, 0.8729], ["O", 0.7018, 0.8891, 0.4112], ["B", 0.6433, 0.8032, 0.3707], ["O", 0.8353, 0.0229, 0.075], ["B", 0.5986, 0.4358, 0.0296], ["O", 0.1515, 0.1671, 0.081], ["O", 0.5578, 0.9238, 0.9772], ["O", 0.0386, 0.4466, 0.8114], ["O", 0.2381, 0.3426, 0.0907], ["B", 0.6607, 0.1565, 0.4516], ["O", 0.3319, 0.788, 0.9627], ["O", 0.6839, 0.0689, 0.9667], ["B", 0.9671, 0.5266, 0.7743], ["O", 0.9052, 0.8556, 0.7023], ["O", 0.1838, 0.201, 0.6156], ["O", 0.2278, 0.565, 0.3898], ["O", 0.7785, 0.4331, 0.4639], ["O", 0.7094, 0.428, 0.0234], ["B", 0.5061, 0.3487, 0.3853], ["O", 0.7771, 0.903, 0.9276], ["O", 0.3514, 0.6685, 0.1799], ["O", 0.0935, 0.0651, 0.5115], ["B", 0.4535, 0.1782, 0.447], ["O", 0.8488, 0.768, 0.0452], ["O", 0.268, 0.9528, 0.4338], ["B", 0.0974, 0.9569, 0.2202], ["O", 0.3572, 0.1243, 0.4335], ["Zn", 0.215, 0.4866, 0.7509], ["O", 0.6945, 0.2612, 0.4722], ["O", 0.2292, 0.8024, 0.551], ["B", 0.8261, 0.8613, 0.6241], ["O", 0.0544, 0.6117, 0.3115], ["O", 0.8892, 0.5671, 0.8436], ["B", 0.2022, 0.1272, 0.9899], ["B", 0.4346, 0.6019, 0.1953], ["O", 0.5771, 0.7654, 0.0829], ["O", 0.3721, 0.6014, 0.9323]]}, "structure_after_r2scan": {"lattice_angstrom": [[12.501, -0.751, -0.672], [-0.751, 11.683, -0.211], [-0.672, -0.211, 11.999]], "sites_fractional": [["B", 0.0801, 0.9588, 0.414], ["Zn", 0.6059, 0.2276, 0.1912], ["B", 0.8103, 0.5292, 0.3883], ["O", 0.2167, 0.0314, 0.9425], ["O", 0.2276, 0.3733, 0.7245], ["B", 0.7765, 0.7797, 0.8939], ["B", 0.4486, 0.1034, 0.9763], ["O", 0.0617, 0.2302, 0.4287], ["B", 0.0936, 0.5152, 0.3308], ["O", 0.7533, 0.5761, 0.0429], ["O", 0.2685, 0.8872, 0.8254], ["B", 0.3395, 0.0081, 0.4007], ["O", 0.8562, 0.5502, 0.2923], ["O", 0.1189, 0.6322, 0.7142], ["B", 0.5749, 0.928, 0.1386], ["O", 0.4505, 0.4125, 0.2873], ["B", 0.2514, 0.4342, 0.988], ["O", 0.0197, 0.68, 0.5419], ["O", 0.8808, 0.2579, 0.094], ["O", 0.5382, 0.137, 0.5163], ["O", 0.8137, 0.962, 0.6486], ["O", 0.5571, 0.1407, 0.0085], ["B", 0.9215, 0.3438, 0.0354], ["B", 0.7034, 0.3494, 0.4351], ["B", 0.2803, 0.8156, 0.4675], ["O", 0.3885, 0.9696, 0.3097], ["O", 0.9135, 0.6723, 0.1494], ["B", 0.9362, 0.6028, 0.237], ["O", 0.7852, 0.7744, 0.566], ["Zn", 0.0592, 0.163, 0.2701], ["O", 0.3422, 0.4774, 0.9436], ["O", 0.1282, 0.3953, 0.5478], ["B", 0.1723, 0.3273, 0.6317], ["O", 0.0864, 0.9991, 0.3042], ["O", 0.4802, 0.9718, 0.1526], ["O", 0.4259, 0.0165, 0.8965], ["B", 0.41, 0.7027, 0.8573], ["O", 0.6218, 0.8526, 0.4022], ["O", 0.1405, 0.2863, 0.2136], ["O", 0.3699, 0.6123, 0.4604], ["O", 0.709, 0.1061, 0.6054], ["O", 0.1586, 0.4586, 0.9214], ["B", 0.4345, 0.7121, 0.5032], ["B", 0.0879, 0.7886, 0.5329], ["O", 0.0153, 0.3373, 0.9877], ["O", 0.2606, 0.7367, 0.3626], ["B", 0.775, 0.9894, 0.934], ["B", 0.4474, 0.5228, 0.9431], ["B", 0.8334, 0.6689, 0.0632], ["Zn", 0.2906, 0.81, 0.2206], ["B", 0.2765, 0.6259, 0.3939], ["B", 0.3783, 0.908, 0.8692], ["B", 0.5833, 0.7998, 0.3007], ["O", 0.91, 0.0954, 0.191], ["O", 0.0374, 0.4171, 0.3667], ["Zn", 0.2332, 0.7605, 0.6983], ["O", 0.3895, 0.8104, 0.519], ["O", 0.5153, 0.6999, 0.2873], ["O", 0.3727, 0.1585, 0.0211], ["O", 0.1767, 0.8892, 0.1746], ["B", 0.7133, 0.9911, 0.613], ["O", 0.9522, 0.5252, 0.6464], ["O", 0.0956, 0.8624, 0.6394], ["B", 0.4852, 0.4484, 0.1899], ["B", 0.4588, 0.0349, 0.2462], ["O", 0.5443, 0.7187, 0.5266], ["O", 0.7518, 0.5884, 0.6381], ["O", 0.7739, 0.6172, 0.4435], ["B", 0.7715, 0.6566, 0.5511], ["B", 0.0335, 0.613, 0.6314], ["O", 0.7409, 0.1734, 0.1992], ["B", 0.0774, 0.3516, 0.4484], ["B", 0.0341, 0.8685, 0.7234], ["O", 0.8765, 0.444, 0.0252], ["O", 0.4597, 0.3038, 0.4492], ["O", 0.5304, 0.4553, 0.9481], ["O", 0.0553, 0.847, 0.433], ["O", 0.3294, 0.6617, 0.778], ["B", 0.7729, 0.4653, 0.0306], ["O", 0.013, 0.9575, 0.1158], ["B", 0.7845, 0.6144, 0.7502], ["O", 0.542, 0.3745, 0.1296], ["B", 0.052, 0.408, 0.9086], ["B", 0.1937, 0.2805, 0.125], ["O", 0.0823, 0.9163, 0.8258], ["B", 0.8354, 0.1797, 0.1615], ["B", 0.6292, 0.0602, 0.9911], ["O", 0.4998, 0.1436, 0.2697], ["O", 0.6168, 0.3557, 0.3529], ["B", 0.9294, 0.0192, 0.104], ["O", 0.7465, 0.7009, 0.8057], ["O", 0.4699, 0.5503, 0.1471], ["B", 0.101, 0.1588, 0.5136], ["B", 0.1873, 0.9479, 0.8633], ["O", 0.6257, 0.9091, 0.5916], ["B", 0.5992, 0.8253, 0.509], ["O", 0.8664, 0.0153, 0.0054], ["B", 0.5852, 0.4056, 0.0301], ["O", 0.1965, 0.1748, 0.0706], ["O", 0.6304, 0.9631, 0.0516], ["O", 0.9919, 0.4268, 0.8126], ["O", 0.251, 0.3763, 0.082], ["B", 0.6453, 0.1732, 0.5455], ["O", 0.4377, 0.8203, 0.8805], ["O", 0.7046, 0.0741, 0.9193], ["B", 0.9334, 0.5, 0.7533], ["O", 0.9267, 0.8268, 0.7149], ["O", 0.1529, 0.208, 0.6104], ["O", 0.2029, 0.5326, 0.3621], ["O", 0.7956, 0.419, 0.4243], ["O", 0.6879, 0.3789, 0.0237], ["B", 0.5074, 0.3551, 0.3655], ["O", 0.7491, 0.8878, 0.874], ["O", 0.3634, 0.7042, 0.1481], ["O", 0.0835, 0.0441, 0.496], ["B", 0.4545, 0.1873, 0.4634], ["O", 0.8289, 0.7601, 0.996], ["O", 0.2673, 0.9335, 0.4442], ["B", 0.0954, 0.9403, 0.1979], ["O", 0.3572, 0.121, 0.437], ["Zn", 0.2184, 0.5242, 0.7678], ["O", 0.6996, 0.2759, 0.5187], ["O", 0.2031, 0.7662, 0.5387], ["B", 0.8412, 0.853, 0.6435], ["O", 0.0427, 0.5879, 0.263], ["O", 0.8565, 0.5493, 0.8046], ["B", 0.2624, 0.1224, 0.0105], ["B", 0.4457, 0.6554, 0.1934], ["O", 0.6172, 0.8527, 0.2074], ["O", 0.4731, 0.6343, 0.9182]]}, "run_times": ["r²SCAN and HSE06 on the channel's crystal in our DFT code (8 atoms): 26 s on 16 vCPUs (Intel Xeon).", "melt, quench and vibrations of the glass with PET-MAD, 6 runs (130 atoms): 3,396 to 3,554 s each on 4 vCPUs (AMD EPYC).", "r²SCAN relaxation of the glass in our DFT code, 6 runs (130 atoms): 286 to 789 s each on 16 vCPUs (AMD EPYC).", "levels of the glass in our DFT code, once with HSE06 and twice with dielectric-dependent PBE0, 6 runs (130 atoms): 367 to 779 s each on 16 vCPUs (AMD EPYC, Intel Xeon).", "melt and quench of the insulator on the channel with PET-MAD, 10 runs (251 atoms): 706 to 3,174 s each on 16 vCPUs (AMD EPYC, Intel Xeon).", "r²SCAN relaxation of the stack in our DFT code, 10 runs (251 atoms): 131 to 275 s each on 16 vCPUs (AMD EPYC, Intel Xeon)."]}